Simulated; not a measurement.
{"formula": "La3YO6", "space_group": "R-3", "property": "orbital make-up of the electronic states", "method": {"name": "r²SCAN, with Löwdin's projections of the states", "program": "our DFT code", "known_error": "In our tests on 61 crystals, our DFT code and VASP agreed within 0.05 eV on a centre and 1 point on a share nine times in ten, but another choice of orbitals often changes a share by 10 to 60% of itself, and typically moves a centre by 0.1 eV, or by 0.3 for an early metal's d and 0.7 for a metal's p."}, "notes": ["Our DFT code projects the states on free atoms' orbitals, made orthogonal by Löwdin's method, and our own script averages over energy, so counts and shares are approximate.", "A shell's centre is the mean energy of the middle 80% of its filled states, over all its element's atoms, and its marks are the means around their 10% and 90% points. Its count includes its share of the bonds, so a formally empty shell has one too.", "What a shell has below the lowest energy that is counted, as in the 2s bands of N, O and F, is left out, so its count can be short.", "Energies are from the valence-band top, and states are counted down to −12 eV. A shell may have gaps between its marks, so its centre is a mean and needn't be a level. Weight in a distant band can pull a mark far out, and the centre too.", "The shares of the highest filled and the lowest empty state are means over any states that are degenerate with them. Those within 0.3 eV can differ, since a flatter band nearby can outweigh that state.", "The d shells of La and Y are wide enough to take in part of the neighbours' states, so their weight in the filled states can be too high.", "The f shell of La is empty in the free atom, so its count is mixed in from other states, and its weight in the filled states depends much on the projection.", "r²SCAN puts the empty f levels of La too low, so their share of the lowest empty states can be too high.", "The remaining notes are on the crystal's structure and ground state.", "The gap in r²SCAN is typically 20 to 30% too narrow, by our tests."], "caution": "Some of these results are doubtful; see the notes after them.", "structure": {"cell": {"a": 10.145, "c": 11.786}, "sites": [["La", "18f", 0.0384, 0.2661, 0.2089], ["Y", "3a", 0, 0, 0], ["Y", "3b", 0, 0, 0.5], ["O", "18f", 0.0273, 0.1845, 0.8776], ["O", "18f", 0.0304, 0.2122, 0.4057]], "relaxed_in": "r²SCAN", "starting_structure": "a calculated one from the Alexandria database"}, "values": {"filled_shells": {"La 5d": {"electrons_per_atom": 1.2, "centre_eV": -1.59, "lower_mark_eV": -2.3, "upper_mark_eV": -0.7}, "La 4f": {"electrons_per_atom": 0.2, "centre_eV": -0.83, "lower_mark_eV": -1.8, "upper_mark_eV": -0.1}, "Y 4d": {"electrons_per_atom": 1.2, "centre_eV": -1.63, "lower_mark_eV": -2.2, "upper_mark_eV": -0.8}, "O 2p": {"electrons_per_atom": 4.8, "centre_eV": -1.12, "lower_mark_eV": -2.1, "upper_mark_eV": -0.2}}, "shares_within_0.3_eV_of_the_valence_band_top_percent": {"O 2p": 89, "La 4f": 3, "La 5d": 2, "the rest": 5}, "shares_within_0.3_eV_of_the_conduction_band_bottom_percent": {"La 4f": 24, "Y 4d": 8, "La 5d": 5, "O 2p": 4, "the rest": 59}, "shares_of_the_highest_filled_state_percent": {"O 2p": 92, "La 4f": 2, "La 5d": 1, "the rest": 5}, "shares_of_the_lowest_empty_state_percent": {"La 4f": 20, "Y 4d": 7, "La 5d": 3, "O 2p": 2, "the rest": 67}}, "ground_state": {"method": "r²SCAN", "program": "our DFT code", "energy_above_hull_meV_per_atom": 4, "magnetic_order": "none"}, "notes_on_the_results": {"notes": ["The rest of the states lies in shells that aren't named, such as most elements' outer s, or in no orbital, as between the atoms. At the conduction-band bottom it is so large that the named shells are a poor description. Most metals' empty p shells aren't projected on, so their neighbours' counts and shares take in part of that weight.", "The remaining notes are on the crystal's structure and ground state.", "Learned potentials relaxed some other structures of this formula and put them higher, and DFT didn't calculate them, so one may still be lower."]}, "run_times": {"this_property": ["Our DFT code, r²SCAN single point with density of states (20 atoms, 4×4×4 k-mesh, 8×8×8 k-mesh for the density of states): 44 s on 16 vCPUs (AMD EPYC)."]}}